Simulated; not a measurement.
{"formula": "K4CaU3S12", "space_group": "Im-3m", "property": "spin–orbit splittings at the band edges", "method": {"name": "r²SCAN with spin–orbit coupling", "program": "dft", "known_error": "In our tests on 11 semiconductors with no atom heavier than tellurium, r²SCAN's split-off energies were typically 5% under the measured ones (in Carrier and Wei, arXiv:cond-mat/0403409), while its gaps are usually too narrow, and its spin splittings have had only one test against measurement (Sakano et al., arXiv:1205.3005)."}, "notes": ["The bands, and so the gap, were made self-consistent with spin–orbit coupling, with no atom moved.", "The crystal has an inversion, which with time reversal keeps every level twofold, so no band's spins are split.", "The remaining notes are on the crystal's structure and ground state.", "The ground state's two gaps alone don't show whether spin–orbit coupling has inverted the bands.", "With spin–orbit coupling a gap in r²SCAN+rVV10 is usually too narrow, unless the bands are inverted, so it needn't be nearer the real one than the gap without."], "caution": "Some of these results are doubtful; see the notes after them.", "values": {"r²SCAN_gap_without_the_coupling_eV": 0.62, "r²SCAN_gap_with_the_coupling_eV": 0.3, "valence_top_at": "H", "conduction_bottom_at": "Γ", "valence_split_off_energy_eV": 0.047, "valence_spin_splitting_meV": 0, "valence_spin_splitting_coefficient_α_eV_Å": 0, "conduction_spin_splitting_meV": 0, "conduction_spin_splitting_coefficient_α_eV_Å": 0}, "structure": {"cell": {"a": 10.315}, "sites": [["K", "8c", 0.25, 0.25, 0.25], ["Ca", "2a", 0, 0, 0], ["U", "6b", 0, 0.5, 0.5], ["S", "12d", 0.25, 0, 0.5], ["S", "12e", 0.2639, 0, 0]], "relaxed_in": "r²SCAN+rVV10", "starting_structure": "a calculated one from the Alexandria database"}, "ground_state": {"method": "r²SCAN+rVV10", "program": "dft", "energy_above_hull_meV_per_atom": 94, "magnetic_order": "none"}, "notes_on_the_results": {"notes": ["In so narrow a gap the coupling may have inverted the bands, which this calculation doesn't check.", "Without the coupling, the valence edge at H is a threefold level. With it, the edge there is fourfold, counting spins, and a twofold level lies 47 meV lower, which is the split-off energy.", "Without the coupling, the conduction edge at Γ is a threefold level. With it, the second pair of levels there lies 145 meV higher than the first, and the third 145 meV higher. The closest fit to one threefold level has a split-off energy of 145 meV. That doesn't count as a value, since without the coupling another level lies only 134 meV beyond it, and may be among those pairs.", "The remaining notes are on the crystal's structure and ground state.", "At its size, the gap in r²SCAN+rVV10 is typically 20 to 40% too narrow, by our tests, and can be under half the real one."]}, "run_times": {"this_property": ["r²SCAN single point, 2 runs (20 atoms): 16 s (3×3×3 k-mesh) and 28 s (5×5×5 k-mesh) on 4 vCPUs (Intel Xeon).", "r²SCAN single point with band energies (20 atoms, 4×4×4 k-mesh, bands at 20 k-points): 18 s on 16 vCPUs (Intel Xeon).", "r²SCAN single point with band energies (20 atoms, 4×4×4 k-mesh, bands at 4 k-points): 29 s on 4 vCPUs (Intel Xeon).", "r²SCAN+SOC single point with band energies (20 atoms, 3×3×3 k-mesh, with a search for the band edges over many further k-points): 27 s on 16 vCPUs (Intel Xeon).", "Together these used 17 vCPU-minutes."]}}